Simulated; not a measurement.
{"series": "A molecule parts over two of the surface's atoms (the etchant: HF; the proton's relay: none; the cation's halogens: Cl₂; the atoms to which its halves are drawn: a cation and O)", "what_changes": "the surface and its site", "about": "These values are gathered from the members' own records, and the series may have further members that aren't given here. A pair of members is compared in the methods that have both. The methods disagree on it if two put it in opposite orders, each by more than any stated margin, and it's otherwise too close to tell if one is within that margin. Signs are counted likewise. A percentage is null where the mean size is within the margin. Agreement between methods doesn't show that they're right.", "quantities": [{"quantity": "the adsorption energy, in eV", "methods_and_checks": ["Plane-wave PAW DFT on slabs in the DFT code, with no zero-point terms. A learned potential proposed the structures, r²SCAN+rVV10 converged them, and any other method is a single point on those. This sort of step hasn't been checked against measurements. Where 17 saddles from the same search were set against experiments, mostly for small molecules on silicon and metals, r²SCAN+rVV10's energy from the gas was off by 0.38 eV on average (70% of their mean size), and too low in 16. RPBE has no dispersion term, so can put a state that dispersion binds, as it does a large adsorbed molecule, far too high. The methods' agreement is therefore also counted without it."], "members": [{"member": "chlorinated monoclinic HfO₂(-111), with 2.3 terminal Cl and 6.9 bridging Cl per nm²; site 2, Hf and O", "note": "Its own record lists a doubt.", "r²SCAN+rVV10": -0.38, "HSE06-D3(BJ)": -0.33, "rev-vdW-DF2": -0.32, "RPBE": -0.05, "ωB97M-V": -0.34}, {"member": "chlorinated rutile TiO₂(110), with 2.6 terminal Cl and 2.6 bridging Cl per nm²; site 2, Ti and O", "note": "Its own record lists a doubt. Its path starts after some of the surface's atoms have changed their bonds, whose barrier wasn't calculated. In its path's product the new halogen lies nearer to a second cation, Ti103.", "r²SCAN+rVV10": -0.99, "HSE06-D3(BJ)": -0.86, "rev-vdW-DF2": -0.8, "RPBE": -0.24, "ωB97M-V": -0.9}], "agreement": {"margin": 0.03, "all methods but RPBE": {"on_each_member's_sign": {"agree": 2, "disagree": 0}, "on_each_pair's_order": {"agree": 1, "disagree": 0}}, "all methods": {"on_each_member's_sign": {"agree": 2, "disagree": 0}, "on_each_pair's_order": {"agree": 1, "disagree": 0}}, "HSE06-D3(BJ) against r²SCAN+rVV10": {"on_each_member's_sign": {"agree": 2, "disagree": 0}, "on_each_pair's_order": {"agree": 1, "disagree": 0}, "mean_difference": 0.09, "mean_absolute_difference_as_percent_of_the_mean_size": 13.1, "mean_absolute_difference_in_changes_between_members_as_percent_of_their_mean_size": 13.1}, "rev-vdW-DF2 against r²SCAN+rVV10": {"on_each_member's_sign": {"agree": 2, "disagree": 0}, "on_each_pair's_order": {"agree": 1, "disagree": 0}, "mean_difference": 0.125, "mean_absolute_difference_as_percent_of_the_mean_size": 18.2, "mean_absolute_difference_in_changes_between_members_as_percent_of_their_mean_size": 21.3}, "ωB97M-V against r²SCAN+rVV10": {"on_each_member's_sign": {"agree": 2, "disagree": 0}, "on_each_pair's_order": {"agree": 1, "disagree": 0}, "mean_difference": 0.065, "mean_absolute_difference_as_percent_of_the_mean_size": 9.5, "mean_absolute_difference_in_changes_between_members_as_percent_of_their_mean_size": 8.2}, "RPBE against r²SCAN+rVV10": {"on_each_member's_sign": {"agree": 2, "disagree": 0}, "on_each_pair's_order": {"agree": 1, "disagree": 0}, "mean_difference": 0.54, "mean_absolute_difference_as_percent_of_the_mean_size": 78.8, "mean_absolute_difference_in_changes_between_members_as_percent_of_their_mean_size": 68.9}}}]}